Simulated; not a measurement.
{"what": "Modifying a surface, as before an etch: OH replaced by Br, on a rearranged form of hydroxylated tetragonal SrTiO₃(001), SrO-ended, with OH that bridge two Sr and lattice OH", "coverage": "1 exchange in the cell, which is 0.8 per nm², or 1/4 for each (1×1) cell of the unreconstructed face (a tetragonal cell, with twice the cubic one's area)", "series": "The coverage changes, through 1, 2, 4, 6 and 8 in the cell.", "method": "Plane-wave PAW DFT in our DFT code, with a smooth cutoff centred on 570 eV, a Γ-centred 2×2 mesh, a dipole correction, and Gaussian smearing of 0.02 eV, extrapolated to zero. Slabs and gases were relaxed in r²SCAN+rVV10. RPBE, rev-vdW-DF2 and HSE06 are single points on the r²SCAN+rVV10 structures and lattice, and of those only rev-vdW-DF2 has dispersion. The cell keeps the untreated lattice, so a modified layer can be strained. Energies have no zero-point, thermal or spin–orbit terms, and none is a barrier. Each slab's energy had a search for lower electronic states, spin-polarised ones included (a lighter one in HSE06). Each gas is the lowest of a few shapes, in each functional's own lowest spin, which needn't be the measured ground state.", "starting_surface": "Sr₂₄Ti₁₆H₁₆O₆₄, over 121.1 Å². The slab was cut from the bulk crystal, with 5 planes, of which the lowest 2 are held. Water was split on it, at places that were sought with the learned potential PET-MAD and ranked in r²SCAN+rVV10. Its back has the same ending, which is held too. This slab is the plain cut of the crystal's low-temperature form, and leaves out any reconstruction of the real face. Its octahedra have turned to tilt mainly about an axis in the plane, unlike the bare slab's. Its indices are the cubic cell's. All that, and any count in its name, describes the surface as it was first made. A further search with nothing added, on learned potentials and then in DFT, found a rearranged form, which is the start here. Its energy against the first, in eV a cell, is -0.54 in r²SCAN+rVV10, -0.67 in RPBE and -0.52 in rev-vdW-DF2. Back bonds broken: none. New ones: none. A real surface needn't have this form.", "search": "Basin hopping with short anneals, on the learned potentials PET-MAD-XS and PET-MAD-S (1.6), which have no spin, tried 5,691 structures, with the added atoms on the surface, in its bonds and beneath it. The lowest from a search that began on the surface as it was first made was a start and a candidate too. The lowest structures with other added elements were also tried here, first on a learned potential. The surface's own atoms could move, but none was added or lost beyond the exchange, which fixes only the net composition. A structure didn't count if a molecule had come off (but for a hydride that hydrogen bonds hold), if two like added atoms had bonded, if one lay among the held atoms, or if it stood over 6 Å above the starting top. DFT calculated 18 of them and relaxed 17, with PET-MAD-S choosing the optimiser's steps. The lowest in this cell needn't be the real surface's form, nor one that it can reach.", "known_errors": "This surface's values haven't been checked against measurements. On elemental metals, r²SCAN+rVV10 overbound 14 measured adatoms by a mean 12% of their bonds (0.41 eV), and RPBE erred by 5%. Against nine measured enthalpies of reactions among main-group gases, the bare electronic energies were off by a mean 2% (0.16 eV) in r²SCAN+rVV10, 8% in RPBE, 5% in rev-vdW-DF2 and 2% in HSE06. Against four of tungsten's fluorides, which also lack spin–orbit coupling, r²SCAN+rVV10 overbound by a mean 7% (0.9 eV). Removal energies haven't been checked against measurements, and aren't etch rates. They can jump by several eV between coverages, with how well the hole heals. Of about 1,600 whose remaining atoms another calculation also reached, a fifth were over 10% lower with the rest in its lowest known form. RPBE's removal energies can be far below the others'. In one test each on Si, TiN and HfO₂, relaxing the slabs in RPBE at its own volume raised them by 1, 5 and 19% (up to 0.65 eV), which closed under a fifth of that difference. A second search, twice as hard and from another seed, ended over 0.05 eV a cell above or below the first in 3 of 78 plain overlayers, and in 33 of 76 rebuilt layers. Those 33 differed by a median 3% of the mean reaction energy (0.04 eV), and four by over 10%. On the same structures and one k-point, VASP differed from our DFT code by a mean 0.7% in both 173 reaction energies (0.01 eV) and 100 removal energies (0.03 eV).", "lowest_structure_in_r²SCAN+rVV10": "The added atoms lie on the surface, and break none of its back bonds.", "reaction_energies_eV (negative is downhill)": [{"reaction": "OH(surface) + HBr(g) → Br(surface) + H₂O(g)", "mean_from_the_starting_surface": {"r²SCAN+rVV10": -1.28, "RPBE": -1.17, "rev-vdW-DF2": -1.14, "HSE06": -1.28}, "methods_on_its_sign": "they agree"}, {"reaction": "OH(surface) + 1/2 Br₂(g) → Br(surface) + 1/2 O₂(g) + 1/2 H₂(g)", "mean_from_the_starting_surface": {"r²SCAN+rVV10": 0.69, "RPBE": 0.72, "rev-vdW-DF2": 0.84, "HSE06": 0.79}, "methods_on_its_sign": "they agree"}], "the_modified_layer": {"about": "All in r²SCAN+rVV10, as means over each group. For the surface's own atoms, two numbers are the values before and after the modification. Bonds are judged by distance. A back bond joins two of the starting surface's atoms, other than H and terminal groups, and counts as broken once it's 25% longer or another atom has gone into it. ICOHP (more negative for a stronger covalent bond, and not a bond energy) and the bond order ICOBI come from our DFT code's own, still provisional projection, and compare only between bonds of the same elements. Bader's charges are left out where their basins are in doubt. Löwdin's depend on the projection, and show only trends. An H on an anion can lie near enough to Sr to count as bonded to it, here and in the removals, which is only a contact.", "added_atoms": [{"atoms": "1 Br, bonded to 2 Sr", "height_over_those_Å": 2.47, "Bader_charge_e": -0.8, "Löwdin_charge_e": -0.68, "Br–Sr": {"length_Å": 3.161, "ICOHP_eV": -0.91, "ICOBI": 0.15}}], "lowest_and_highest_added_atom_over_the_starting_top_Å": [-0.15, -0.15], "mean_distance_to_the_nearest_like_added_atom_Å": {"Br": 11.0}, "the_surface's_atoms": [{"atoms": "2 Sr, bonded to 1 Br of the added atoms", "rise_Å": -0.03, "Bader_charge_e": [1.63, 1.62], "change_of_Löwdin_charge_e": -0.02, "back_bonds_an_atom": {"before": 6.0, "kept": 5.0, "lost_in_the_exchange": 1.0}, "kept_back_bonds": {"to": "O", "length_Å": [2.613, 2.594], "ICOHP_eV": [-0.72, -0.74], "ICOBI": [0.092, 0.094]}}], "broken_back_bonds_in_the_cell": 0}, "levels_eV": {"about": "The edges are the highest filled and lowest empty levels on the mesh, from the vacuum over the top face. The whole slab's are often states of its untreated back, so the upper half's take only levels with a third or more of their weight above about the starting slab's middle, and can jump by 1 eV or more as a level crosses that share. They are a thin slab's, which may be surface states, and aren't the bulk's ionisation energy or electron affinity.", "edges": {"r²SCAN+rVV10": {"before": {"whole_slab": [-4.96, -2.39], "upper_half": [-4.97, -2.39]}, "after": {"whole_slab": [-5.79, -3.22], "upper_half": [-5.79, -3.22]}}, "HSE06": {"before": {"whole_slab": [-5.65, -1.96], "upper_half": [-5.66, -1.96]}, "after": {"whole_slab": [-6.5, -2.81], "upper_half": [-6.5, -2.81]}}}, "rise_of_the_vacuum_level_over_the_held_atoms'_potential": {"r²SCAN+rVV10": 0.84, "RPBE": 0.82, "rev-vdW-DF2": 0.81, "HSE06": 0.85}}, "other_structures": {"others_that_r²SCAN+rVV10_relaxed_to_within_0.01_to_0.2_eV_a_cell": 6, "some_with_other_sites_or_bonds (which needn't be the next lowest)": [{"r²SCAN+rVV10_energy_above_this_one_eV_a_cell": 0.06, "added_atoms": "1 Br bonded to 2 Sr. Broken bonds of the surface's own: 1. New ones: 2."}]}, "structure": {"about": "Relaxed in r²SCAN+rVV10, in Cartesian Å, and without its 92 deepest atoms.", "cell": [[11.005, 0.0, 0.0], [0.0, 11.005, 0.0], [0.0, 0.0, 32.0]], "added": ["Br 1.25 9.76 14.74"], "others": ["H 6.62 4.40 14.88", "H 1.62 3.84 14.87", "H 7.16 9.37 14.87", "O 6.65 4.37 13.93", "O 1.60 3.89 13.92", "O 7.11 9.40 13.92", "H 0.11 10.90 13.27", "H 5.68 5.33 13.15", "H 2.57 2.94 13.15", "H 8.06 8.43 13.15", "O 10.71 0.29 12.47", "O 5.18 5.81 12.42", "O 3.08 2.46 12.42", "O 8.55 7.93 12.42", "Sr 2.67 5.53 12.33", "Sr 5.47 8.33 12.33", "Sr 5.58 2.75 12.32", "Sr 8.18 0.02 12.32", "Sr 8.27 5.43 12.32", "Sr 10.98 2.83 12.32", "O 8.42 2.58 12.29", "O 2.91 8.09 12.28", "O 5.33 0.19 12.28", "O 10.82 5.68 12.28", "Sr 0.03 8.21 12.28", "Sr 2.80 10.98 12.28"]}, "run_times": ["r²SCAN+rVV10 relaxation of the starting surface in our DFT code, with other functionals' single points, 2 runs (120 atoms): 995 to 2,414 s each on 16 vCPUs (Intel Xeon).", "r²SCAN+rVV10 relaxations of a gas in our DFT code, with other functionals' single points, 5 runs (2 to 3 atoms): 29 to 800 s each on 8 vCPUs (AMD EPYC).", "relaxations with the treatment undone, on the learned potential PET-MAD-S (1.6): 79 s on 16 vCPUs (Intel Xeon 6975P-C).", "HSE06 single points in our DFT code, from r²SCAN+rVV10's states, 2 runs (119 to 120 atoms): 61 to 66 s each on one H100.", "basin hopping on the learned potentials PET-MAD-XS and PET-MAD-S (1.6), 3 runs (119 atoms): 1,138 to 1,470 s each on 16 vCPUs (AMD EPYC, Intel Xeon).", "r²SCAN+rVV10 relaxations of a coverage's candidates in our DFT code, with other functionals' single points (119 atoms): 12,329 s on 16 vCPUs (Intel Xeon).", "relaxations with a learned potential, and not DFT (119 atoms): 3 s on one shared H100.", "a look for atoms to remove, on the learned potential PET-MAD-S (1.6): 1 s on 16 vCPUs (AMD EPYC)."]}